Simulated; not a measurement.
{"formula": "CdAu2Br4", "space_group": "I-42m", "property": "refractive index and optical absorption", "method": {"name": "r²SCAN+rVV10 by independent particles, moved to HSE06's gap, without excitons, local fields, phonons or spin–orbit coupling", "program": "dft", "known_error": "In our tests on 54 crystals with direct gaps over 1.2 eV, it missed the refractive index measured below the gap by 3% on average, while Abbe numbers were about a quarter too high, and absorption near the edge was often only half the measured."}, "notes": ["The onsets share the error of HSE06's gap. In our tests on 31 oxides and halides of Zn, Cd, Ga, In, Ge, Sn or Sb, HSE06's gap was nearly always narrower than the measured one, by 0.55 eV on average.", "The remaining notes are on the crystal's structure and ground state.", "With spin–orbit coupling a gap in r²SCAN+rVV10 is usually too narrow, so it needn't be nearer the real one than the gap without."], "caution": "Some of these results are doubtful; see the notes after them.", "values": {"refractive_index_at_long_wavelengths": 2.19, "electronic_permittivity": 4.79, "refractive_index_at_589_nm": 2.35, "refractive_index_at_589_nm_by_polarisation": {"across c": 2.31, "along c": 2.43}, "birefringence_at_long_wavelengths": 0.052, "birefringence_at_589_nm": 0.114, "abbe_number": null, "onset_of_direct_absorption_at_1_per_μm_eV": 1.69, "onset_above_band_gap_eV": 0.02, "onset_of_direct_absorption_at_10_per_μm_eV": 3.49, "direct_absorption_at_589_nm_per_μm": 4.7, "efficiency_of_an_ideal_solar_cell_0.5_μm_thick_by_direct_absorption_percent": 28.3}, "structure": {"cell": {"a": 6.032, "c": 11.344}, "sites": [["Au", "4d", 0, 0.5, 0.25], ["Cd", "2a", 0, 0, 0], ["Br", "8i", 0.2703, 0.2703, 0.1111]], "relaxed_in": "r²SCAN+rVV10", "starting_structure": "a guess, made by putting other elements into a structure that a learned potential had relaxed, and scaling its cell"}, "ground_state": {"method": "r²SCAN+rVV10", "program": "dft", "energy_above_hull_meV_per_atom": 232, "magnetic_order": "none"}, "notes_on_the_results": {"notes": ["Every transition is moved up by 0.87 eV, which makes the least direct gap 1.67 eV, as in HSE06. That is also its band gap.", "The transition across r²SCAN+rVV10's least direct gap, at Γ, is allowed: its Kane energy 2|p|²/m is 1.84 eV, as a mean over polarisations (2.8 across c and 0.00 along c). That is summed over the 2 transitions within about 0.03 eV of the lowest.", "Some polarisation reaches 1 per μm at 1.68 eV, and at 2.02 eV all of them do, a spread of 0.34 eV. By axis, it is first reached at 1.68 eV across c and 2.02 eV along c.", "Up to 9 eV, the mean ε₂, smoothed by 0.1 eV, has peaks of 2.8 at 3.9 eV, 6.8 at 7.7 eV and 6.6 at 8.4 eV.", "Light of 589 nm lies above the direct gap, so the index there is the real part of a complex one, which we haven't tested and which can change fast with the wavelength. The mean index doesn't rise from 656 nm to 486, where it is 2.37 and 2.28, so it has no Abbe number.", "Sunlight (AM1.5G) offers 23.4 mA/cm² above the band gap of 1.67 eV, of which a film 500 nm thick on a mirror, with no reflection at its front, absorbs 22.4. With only the radiative loss of a perfect absorber with that gap, a film's efficiency would be 28.3%. That is as uncertain as the absorption near the edge.", "The shift exceeds the gap that it corrects, so the strength of the absorption near the edge is uncertain. If p, d or f levels of Au form a band edge, spin–orbit coupling mixes them, which can shrink the spread between polarisations.", "Spin–orbit coupling, which is left out, narrows the least direct gap by 0.12 eV, and may move the onsets by as much.", "The remaining notes are on the crystal's structure and ground state.", "In our tests on compounds of Rh, Ir, Pd, Pt or Au with oxygen or a halogen, so narrow a gap in r²SCAN+rVV10 was typically 45 to 65% narrower than HSE06's, which may itself be too wide."]}, "run_times": {"this_property": ["HSE06 single point with band energies (7 atoms, 75 k-points, bands at 4 k-points): 38 s on 16 vCPUs (Intel Xeon).", "r²SCAN+rVV10 single point with independent-particle optics (7 atoms, 147 k-points, 80 bands, k·p interpolation between the k-points): 58 s on 4 vCPUs (Intel Xeon).", "r²SCAN+rVV10 single point with independent-particle optics (7 atoms, 147 k-points, 1 k-point for the optics, 12 empty bands): 42 s on 4 vCPUs (Intel Xeon).", "Together these used 17 vCPU-minutes."]}}